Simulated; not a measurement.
{"formula": "CrTe3", "space_group": "P2_1/c", "property": "electric field gradients and quadrupole couplings", "method": {"name": "r²SCAN+rVV10", "program": "dft", "known_error": "In our tests on 74 crystals, none a known magnet or with a U, 83 quadrupole couplings lay typically 10% from the measured ones, but small ones can be far off, and in four salts with nearly degenerate d orbitals Fe's Mössbauer splittings were mostly 1.6 to 3 times too large."}, "notes": ["The gradients are for atoms at rest. Vzz is the tensor's principal value of largest size. A coupling is the size of eQVzz/h, for the isotope's tabulated quadrupole moment Q (Stone, IAEA, INDC(NDS)-0833, 2021). A site's number counts its element's sites in the structure's order.", "Spin–orbit coupling is left out, which can move the gradients at and beside Te. In our tests it moved some heavy elements' by next to nothing, and Bi's in Bi₂Se₃ by over half.", "The gradients are those of the magnetic state, whose order, uneven filling of the orbitals or slight distortion can give a site a gradient or an asymmetry that the structure's symmetry forbids. Where it makes a site's atoms differ, the largest is given. An NQR line leaves out the hyperfine field of that order, which would split it.", "The remaining notes are on the crystal's structure and ground state.", "Without a U, the gap in r²SCAN+rVV10 of a compound with moments on an open d shell can be several times too narrow.", "r²SCAN+rVV10 can choose the wrong magnetic order, or give one to a crystal that really has none."], "caution": "Some of these results are doubtful; see the notes after them.", "structure": {"cell": {"a": 7.976, "b": 11.46, "c": 11.642, "beta": 118.61}, "sites": [["Cr", "4e", 0.0027, 0.0001, 0.1739], ["Cr", "4e", 0.0181, 0.216, 0.506], ["Te", "4e", 0.2077, 0.6164, 0.2344], ["Te", "4e", 0.2119, 0.617, 0.9042], ["Te", "4e", 0.2169, 0.5938, 0.5701], ["Te", "4e", 0.2589, 0.174, 0.9323], ["Te", "4e", 0.2591, 0.1777, 0.2393], ["Te", "4e", 0.3037, 0.0524, 0.6004]], "relaxed_in": "r²SCAN+rVV10", "starting_structure": "a calculated one from the Materials Project"}, "values": {"sites": {"Cr1": {"Vzz_1e21_V_per_m2": 0.65, "asymmetry": 0.8, "Vzz_axis": "at 19° to its shortest bond (to Te)", "isotope": "53Cr", "quadrupole_coupling_size_MHz": 2.36, "highest_NQR_line_MHz": 1.3}, "Cr2": {"Vzz_1e21_V_per_m2": -0.66, "asymmetry": 0.6, "Vzz_axis": "towards a neighbouring Te", "isotope": "53Cr", "quadrupole_coupling_size_MHz": 2.41, "highest_NQR_line_MHz": 1.27}, "Te1": {"Vzz_1e21_V_per_m2": 68.1, "asymmetry": 0.41}, "Te2": {"Vzz_1e21_V_per_m2": 66.5, "asymmetry": 0.4}, "Te3": {"Vzz_1e21_V_per_m2": -11.5, "asymmetry": 0.42}, "Te4": {"Vzz_1e21_V_per_m2": 56.7, "asymmetry": 0.35}, "Te5": {"Vzz_1e21_V_per_m2": 55.1, "asymmetry": 0.36}, "Te6": {"Vzz_1e21_V_per_m2": -68.0, "asymmetry": 0.1}}}, "ground_state": {"method": "r²SCAN+rVV10", "program": "dft", "energy_above_hull_meV_per_atom": 2, "magnetic_order": "antiferromagnetic"}, "notes_on_the_results": {"notes": ["By Löwdin's projections, Cr1's d orbitals hold 4.88 electrons, and dxy + dx²−y² − (dxz + dyz)/2 − dz² is +0.01, with z along the axis of Vzz; Cr2's d orbitals hold 4.87 electrons, and dxy + dx²−y² − (dxz + dyz)/2 − dz² is −0.04, with z along the axis of Vzz. These counts move charge from anions to cations, so they compare only between sites with like neighbours, and to about 0.03 electron. A positive imbalance makes Vzz more positive, but uneven p orbitals, which aren't counted, often outweigh it.", "Where the asymmetry is near 1, Vzz's sign and axis say little."]}, "run_times": {"this_property": ["r²SCAN+rVV10 single point with electric field gradients (64 atoms, 24 k-points, spin-polarised): 5.1 min on 16 vCPUs (AMD EPYC).", "r²SCAN+rVV10 single point (64 atoms, 24 k-points, spin-polarised): 7.1 min on 16 vCPUs (AMD EPYC).", "Together these used 3.3 vCPU-hours."]}}